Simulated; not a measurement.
{"formula": "Au3In2Ge", "space_group": "Cmc2_1", "property": "electric field gradients and quadrupole couplings", "method": {"name": "r²SCAN", "program": "dft", "known_error": "These runs use's own PAW data, which differ from the ground state's."}, "notes": ["The gradients are for atoms at rest. Vzz is the tensor's principal value of largest size. A coupling is the size of eQVzz/h, for the isotope's tabulated quadrupole moment Q (Stone, IAEA, INDC(NDS)-0833, 2021). A site's number counts its element's sites in the structure's order.", "Spin–orbit coupling is left out, which can move the gradients at and beside Au and In. In our tests it moved some heavy elements' by next to nothing, and Bi's in Bi₂Se₃ by over half."], "caution": "Some of these results are doubtful; see the notes after them.", "structure": {"cell": {"a": 15.908, "b": 5.654, "c": 5.61}, "sites": [["Au", "4a", 0, 0.2307, 0], ["Au", "8b", 0.1448, 0.2259, 0.3451], ["In", "8b", 0.1777, 0.2717, 0.8461], ["Ge", "4a", 0, 0.3007, 0.537]], "relaxed_in": "r²SCAN", "starting_structure": "a calculated one from the Alexandria database"}, "values": {"sites": {"Au1": {"Vzz_1e21_V_per_m2": 7.43, "asymmetry": 0.62, "Vzz_axis": "towards a neighbouring Ge", "isotope": "197Au", "quadrupole_coupling_size_MHz": 98.3, "highest_NQR_line_MHz": 52.2}, "Au2": {"Vzz_1e21_V_per_m2": -11.9, "asymmetry": 0.91, "Vzz_axis": "towards a neighbouring Ge", "isotope": "197Au", "quadrupole_coupling_size_MHz": 157, "highest_NQR_line_MHz": 88.5}, "In": {"Vzz_1e21_V_per_m2": -4.32, "asymmetry": 0.41, "isotope": "115In", "quadrupole_coupling_size_MHz": 80.6, "highest_NQR_line_MHz": 13.2}, "Ge": {"Vzz_1e21_V_per_m2": 4.86, "asymmetry": 0.69, "isotope": "73Ge", "quadrupole_coupling_size_MHz": 23.0, "highest_NQR_line_MHz": 3.68}}}, "ground_state": {"method": "r²SCAN", "program": "dft", "energy_above_hull_meV_per_atom": 94, "magnetic_order": "none"}, "notes_on_the_results": {"notes": ["By Löwdin's projections in the DFT code, Au1's d orbitals hold 9.63 electrons, and dxy + dx²−y² − (dxz + dyz)/2 − dz² is +0.02, with z along the axis of Vzz; Au2's d orbitals hold 9.63 electrons, and dxy + dx²−y² − (dxz + dyz)/2 − dz² is +0.05, with z along the axis of Vzz. These counts move charge from anions to cations, so they compare only between sites with like neighbours, and to about 0.03 electron. A positive imbalance makes Vzz more positive, but uneven p orbitals, which aren't counted, often outweigh it.", "The gradient at Au1 and Au2 is less sure than the known error says. Those of linear gold(I) were 11 to 38% too small, and those of square-planar gold(III) up to 1.9 mm/s off, most of all where the measured one is near zero.", "At In and Ge, a coarser mesh of k-points may change the gradient by up to a quarter, or by 0.04 × 10²¹ V/m² where it is small.", "Where the asymmetry is near 1, Vzz's sign and axis say little."]}, "run_times": {"this_property": ["r²SCAN single point with electric field gradients (12 atoms, 768 k-points): 94 s on 4 vCPUs (Intel Xeon).", "r²SCAN single point with electric field gradients on a coarser k-mesh as a check (12 atoms, 420 k-points): 73 s on 4 vCPUs (Intel Xeon).", "r²SCAN single point (12 atoms, 405 k-points): 53 s on 16 vCPUs (Intel Xeon).", "Together these used 25 vCPU-minutes."]}}